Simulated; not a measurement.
{"formula": "PrCu2Ge2", "space_group": "I4/mmm", "property": "optical response and colour of a metal", "method": {"name": "r²SCAN", "program": "our DFT code", "known_error": "In our tests on 21 metals, its reflectance near 633 nm missed the measured one by 4 percentage points in the median, but by 19 to 28 in copper, TiN and AuAl₂, and in an earlier test by 38 in VN."}, "notes": ["The spectrum is that of independent particles, without local fields or spin–orbit coupling. The free electrons' damping isn't calculated, but taken as 0.1 eV. The transitions between bands are smeared by 0.1 eV, and their lifetimes, which would smooth peaks and dips, are left out.", "A reflectance is a flat surface's at normal incidence, and the colour is that of its mirror reflection in daylight. They and ε are means over polarisations. The film is free-standing and has that mean ε, and the sunlight is AM1.5G. The sphere is far smaller than the wavelength, and a value for a range is a mean over photon energy.", "r²SCAN puts the filled d bands of Cu too high, so any transitions from them begin too low, in a true metal by some tenths of an eV. The 4f electrons of Pr are held in the core, so every transition from or to them is missing.", "The lowest plasmon is taken as the first energy at which ε₁ rises through zero with an ε₂ under 2, or under 5 if that zero is sharp. The strongest peak of energy loss can lie far higher. Over 8 eV ε₁ often grazes zero, so the plasmon can be many eV wide, and another zero could have counted. Its energy hasn't been tested against measurement.", "The remaining notes are on the crystal's structure and ground state.", "Pr is calculated as trivalent, with its 4f electrons held in the core, so their moment and levels are left out. Its PAW file is pslibrary's, regenerated with an added f projector that was set by agreement with VASP."], "caution": "The crystal's structure or ground state is in some doubt; see the notes after the results.", "structure": {"cell": {"a": 4.166, "c": 10.171}, "sites": [["Pr", "2a", 0, 0, 0], ["Cu", "4d", 0, 0.5, 0.25], ["Ge", "4e", 0, 0, 0.3757]], "relaxed_in": "r²SCAN", "starting_structure": "a calculated one from the Materials Project"}, "values": {"unscreened_plasma_energy_of_free_electrons_eV": 5.21, "least_unscreened_plasma_energy_over_polarisations_eV": 5.14, "polarisation_of_plasmon_and_onset": "none, as they are those of the mean ε", "lowest_plasmon_eV": 15.2, "interband_onset_eV": null, "reflectance_percent": {"450 nm": 50, "550 nm": 47, "633 nm": 52, "650 nm": 53}, "permittivity_at_633_nm": {"ε1": -0.53, "ε2": 17}, "interband_ε2": {"0.5 eV": 12, "0.75 eV": 15, "1 eV": 24, "1.25 eV": 24, "1.5 eV": 20, "2 eV": 16, "3 eV": 13, "5 eV": 10}, "plasmonic_quality_−ε1/ε2_at_633_nm": 0.03, "colour_CIELAB": {"L*": 75, "a*": 4, "b*": -1, "C*": 4}, "sunlight_absorbed_by_an_opaque_piece_percent": 45, "daylight_through_a_10_nm_film_percent": 29, "width_of_hyperbolic_range_eV": 0.0, "absorption_of_a_small_sphere_in_water_um2_per_um3": {"400 to 700 nm": 16, "700 to 1350 nm": 6.2}, "mean_interband_ε2_from_800_to_2500_nm": 20}, "ground_state": {"method": "r²SCAN", "program": "our DFT code", "energy_above_hull_meV_per_atom": 0, "magnetic_order_without_4f_moments": "none"}, "notes_on_the_results": {"notes": ["The free electrons' plasma energy is 5.21 eV (5.1 across c and 5.3 along c). The mean ε₁ first rises through zero at 1.59 eV, but with an ε₂ of 20 that is too damped to count as a plasmon. The lowest zero that is sharp, or has little loss, is the plasmon at 15.20 eV.", "Up to 8 eV, the mean ε₂ of the transitions between bands has a local peak of 26 at 1.1 eV. It is already over 1 at 0.3 eV, the lowest energy that is looked at, so no onset is given. A clear window, in which it stays under 1 just above the plasmon, is looked for only where the plasmon lies under 5 eV.", "At 633 nm, by axis, ε is 1.7 + 17i across c and −5.1 + 17i along c. Depending on the polarisation, it reflects 49% across c and 58% along c, a contrast of 8 points by the unrounded values.", "The absorption of a small sphere of it in water has no strong, clear peak between 0.5 and 5 eV, but rises to 49 μm² per μm³ by 5 eV. The sphere's plasmon needs ε₁ near −3.5 and a small ε₂.", "From 1.36 eV to 2.29 eV, ε₁ is negative for one polarisation and positive for another, and that is the widest of several such stretches. But to count as hyperbolic it has to be larger in size than ε₂ in both, and no such range is 0.05 eV wide. Within that stretch it comes nearest at 1.64 eV, where ε is 4.0 + 19i across c and −7.2 + 24i along c.", "The remaining notes are on the crystal's structure and ground state.", "Learned potentials relaxed some other structures of this formula and put them higher, and DFT didn't calculate them, so one may still be lower."]}, "run_times": {"this_property": ["Our DFT code, r²SCAN single point with independent-particle optics (5 atoms, 864 k-points, 32 empty bands): 4.7 min on 4 vCPUs (AMD EPYC)."]}}